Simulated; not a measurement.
{"formula": "Ba2ScPd3Sb4", "space_group": "P-4m2", "property": "Bader charges", "method": {"name": "r²SCAN+rVV10, with Bader's analysis of the density", "program": "our DFT code", "known_error": "In our tests on over 100 crystals, our DFT code's and VASP's mean charges of an element differed by 0.01 e in the median, and by about 0.3 e at most, in perchlorates, where our DFT code's match a calculation with all the electrons."}, "notes": ["Sites are numbered by element in the order of the structure's list, and are given only where an element's atoms differ by 0.05 e or more.", "A Bader charge is not an oxidation state: in a salt it's usually smaller, and in an alloy it also counts how the atoms share the space.", "Our own script averages the atoms' charges, and gives any maximum of the density on a bond between two like atoms of a non-metal or metalloid to those atoms.", "Electrons between the atoms, as in an electride, count as an atom's unless the density has a maximum there.", "The values leave out spin–orbit coupling."], "structure": {"cell": {"a": 4.709, "c": 11.412}, "sites": [["Ba", "2g", 0, 0.5, 0.2597], ["Sc", "1a", 0, 0, 0], ["Pd", "1b", 0.5, 0.5, 0], ["Pd", "2g", 0, 0.5, 0.6172], ["Sb", "1c", 0.5, 0.5, 0.5], ["Sb", "1d", 0, 0, 0.5], ["Sb", "2g", 0, 0.5, 0.8604]], "relaxed_in": "r²SCAN+rVV10", "starting_structure": "a calculated one from the Alexandria database"}, "values": {"mean_charges_e": {"Ba": 1.28, "Sc": 1.51, "Pd": -0.69, "Sb": -0.5}, "charges_of_unlike_sites_e": {"Sb1": 0.03, "Sb2": 0.01, "Sb3": -1.03}, "mean_basin_volumes_Å3": {"Ba": 26.4, "Sc": 13.0, "Pd": 23.2, "Sb": 29.4}}, "ground_state": {"method": "r²SCAN+rVV10", "program": "our DFT code", "energy_above_hull_meV_per_atom": 55, "magnetic_order": "none"}, "run_times": {"this_property": ["Our DFT code, r²SCAN+rVV10 single point with Bader charges (10 atoms, 384 k-points): 54 s on 4 vCPUs (AMD EPYC)."]}}